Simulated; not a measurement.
{"material": "amorphous SiO₂/largely crystalline HfO₂ with an oxide layer of 75% Pr and 25% Sr", "family": "dipole layers between amorphous silica and largely crystalline hafnia", "design": {"dopant": "Sr", "codopant": "Pr", "share": 75}, "added_cations_1e14_per_cm2": {"Pr": 5.44, "Sr": 1.81}, "method": "Learned potentials made this structure. NEP89 quenched the two films, and PET-MAD relaxed them, and then, with every mass set to 25 u, melted the middle of the stack at 5000 K, held it at 3200 K for 4.5 ps, cooled it to 1400 K in 9 ps and then to 100 K, and relaxed it. r²SCAN in our DFT code at 500 eV (PAW, Γ point, dipole correction) then relaxed it for up to 12 steps, towards 0.12 eV/Å. Atoms tagged 0 stayed where the potentials put them, and those tagged 2 moved as one body. The undoped stacks' and crystalline oxides' values were calculated beforehand in our DFT code, with the same PAW files. A threshold shift is the vacuum step of a blank, which is the same stack with a layer of HfO₂, less this stack's. The learned potential is poor for open 4f shells, so it melted La in place of Pr, and only the DFT relaxation tells the two apart. There Pr is trivalent, with its 4f electrons held in the core, so their levels are left out of the gap.", "check_against_measurements": "This method missed its check: for six elements, differences between mean shifts were 0.32 V off, where 0.25 was allowed and predicting no change gives 0.44. That supports a large change's direction, and not its size. The other quantities are unchecked. No measured shift was compared for Pr. Measured with Sr alone, in other stacks: the most negative of five caps of unknown dose (Kirsch et al., Applied Physics Letters, 2008), whose shifts were 0.25 to 0.6 V in size (Sivasubramani et al., VLSI Symposium 2007).", "limits": "There is no silicon channel, gate metal or fixed charge, and the layer was put at the interface by hand. The potentials have no explicit long-range electrostatics. PET-MAD's energies favour large dipoles more than r²SCAN's do, so it probably exaggerates differences between layers. The slab's free faces can set its gap. The melt's height is fixed by an assumed volume for each oxide, which the added thickness mostly repeats.", "note": "This is one small glass. Its step scatters from glass to glass by 0.6 to 1.2 V, depending on the layer, so only the mean of many is a prediction. A state's shares are as our DFT code divides it among the atoms, and another division would give other shares.", "caution": "Some of these results are doubtful; see the notes after them.", "zero_of_the_shifts": "The blank only adds HfO₂ to HfO₂, which should shift nothing, yet its vacuum step lies 0.26 ± 0.05 V from that of the stack with no layer, for an unknown cause. So the zero of these shifts is unsure by about that much, and those from the blank were mostly more negative than the measured ones.", "threshold_shift_of_all_cells_V": {"mean": -0.801, "standard_error": 0.067, "cells": 128, "mean_from_the_stack_with_no_layer": -0.536}, "r2SCAN": {"vacuum_step_hafnia_less_silica_eV": -0.834, "slab_gap_eV": 4.436, "highest_filled_state_shares": {"Si": 0.0, "O": 0.96, "Hf": 0.03, "Pr": 0.01, "Sr": 0.0}, "lowest_empty_state_shares": {"Si": 0.06, "O": 0.59, "Hf": 0.08, "Pr": 0.2, "Sr": 0.08}, "threshold_shift_V": -0.562, "largest_force_left_eV_per_angstrom": 0.118, "dopants": {"Pr": {"effective_coordination_number": 5.74, "oxygen_bond_angstrom": 2.42, "share_of_its_oxygens_on_Si": 0.53, "share_of_its_oxygens_on_Hf": 0.53}, "Sr": {"effective_coordination_number": 6.36, "oxygen_bond_angstrom": 2.623, "share_of_its_oxygens_on_Si": 0.46, "share_of_its_oxygens_on_Hf": 0.62}}, "Si_O_Si_bridges": 41, "oxygens_on_one_Si": 14, "O_O_bonds": 0}, "structure_from_the_learned_potentials": {"cell_angstrom": [10.5, 10.5, 29.0], "elements": "Si O O Si O O O O O O O O O O Si O O O O Si O Si O Si O O O Si O O Si O Si Si O O O O O Si O O Si Si Si Si Si O O O O O O Si Si O O O Si Si Si Si O O O O O O Si Si O O O O Hf O O Hf Hf O O Hf O O O O O Hf Hf O O Hf Hf O O Hf O O O O O Hf O O O Hf Hf Hf O O Hf O O O Hf O O O O O O O O Hf O Hf Hf Hf Hf O O O O O O O O Hf Hf Hf Hf O O O O O O Pr O Pr Pr Pr Sr O O Sr O O O Pr O Pr O", "tags": "1001111100110100100000001010110110011001000101000001100100111100111110012212212222211111122211212111212122211212122211221122112121112212122211111111111111111111111", "positions_angstrom": [[6.066, 5.569, 9.758], [6.033, 1.217, 6.269], [3.886, 8.082, 8.585], [5.467, 5.887, 12.656], [2.431, 1.681, 12.695], [9.874, 6.125, 12.313], [10.32, 0.735, 9.524], [6.653, 4.096, 10.111], [4.447, 2.524, 7.996], [1.002, 2.716, 5.233], [5.744, 4.546, 13.523], [6.791, 9.993, 12.313], [8.086, 0.843, 7.955], [1.457, 7.962, 9.711], [3.244, 1.565, 8.526], [6.092, 9.52, 7.802], [0.991, 4.01, 12.107], [9.304, 9.105, 8.004], [6.905, 5.936, 5.998], [1.547, 9.244, 5.836], [5.449, 5.414, 8.248], [9.769, 4.477, 8.465], [0.288, 3.91, 7.365], [2.596, 6.413, 5.959], [9.048, 0.764, 12.505], [10.462, 9.365, 5.557], [8.213, 9.929, 10.235], [6.982, 0.121, 6.972], [0.003, 8.886, 11.783], [5.042, 5.72, 11.066], [2.14, 1.703, 5.847], [9.001, 3.692, 11.5], [3.33, 7.843, 13.319], [4.805, 9.402, 8.772], [7.857, 9.764, 5.903], [8.87, 3.223, 9.007], [2.324, 10.089, 11.121], [8.753, 5.523, 7.775], [1.642, 5.239, 5.361], [3.108, 0.992, 11.439], [5.622, 3.816, 6.097], [9.032, 7.354, 5.94], [8.516, 5.862, 6.211], [7.886, 0.441, 11.505], [4.952, 2.414, 6.445], [9.085, 9.856, 15.195], [9.152, 8.893, 6.369], [4.192, 6.049, 5.94], [2.104, 0.169, 5.295], [2.278, 7.878, 5.254], [9.487, 4.816, 5.35], [2.847, 1.877, 10.075], [0.149, 10.061, 14.928], [5.515, 5.344, 6.612], [2.284, 7.912, 8.337], [5.288, 9.238, 10.314], [2.138, 6.531, 7.514], [2.01, 1.713, 7.483], [9.094, 10.458, 8.9], [1.432, 8.69, 11.154], [10.266, 4.82, 11.469], [7.935, 3.213, 10.329], [3.814, 0.082, 8.363], [1.738, 9.137, 7.44], [10.418, 5.119, 9.836], [7.345, 1.774, 10.774], [7.179, 6.698, 9.871], [4.674, 0.799, 11.709], [5.268, 9.809, 11.799], [0.465, 4.179, 5.775], [3.65, 2.209, 5.498], [4.495, 8.97, 12.952], [7.277, 10.049, 23.701], [2.029, 3.038, 23.718], [7.181, 8.273, 19.632], [2.029, 10.042, 23.706], [4.472, 6.535, 23.767], [2.153, 8.341, 19.528], [5.901, 3.038, 22.227], [9.716, 3.042, 23.764], [7.276, 3.045, 23.694], [0.656, 10.043, 22.235], [9.718, 6.545, 23.758], [8.441, 6.925, 18.966], [10.094, 6.348, 16.124], [0.8, 10.092, 20.094], [3.519, 1.351, 18.03], [3.516, 3.182, 16.983], [7.325, 4.875, 19.421], [2.029, 6.545, 23.717], [4.472, 3.032, 23.762], [0.658, 3.044, 22.244], [2.086, 4.893, 19.666], [8.991, 1.529, 18.466], [10.042, 4.792, 21.949], [4.741, 10.09, 18.297], [2.065, 8.29, 21.755], [0.569, 8.315, 18.153], [6.122, 6.506, 20.077], [7.807, 0.345, 14.948], [7.313, 8.292, 21.75], [10.189, 6.391, 18.1], [10.04, 8.294, 21.943], [0.739, 6.523, 20.067], [2.068, 4.795, 21.762], [8.571, 8.293, 23.332], [3.321, 1.285, 23.34], [7.427, 1.208, 19.65], [1.13, 4.913, 17.903], [7.315, 4.8, 21.746], [2.085, 1.157, 19.565], [4.472, 10.035, 23.765], [6.63, 3.05, 20.066], [9.718, 10.043, 23.758], [8.568, 1.293, 23.329], [7.312, 1.293, 21.743], [8.528, 9.828, 19.723], [5.008, 2.6, 15.647], [10.04, 1.296, 21.945], [4.785, 1.286, 21.943], [3.305, 8.686, 17.774], [6.29, 1.088, 18.014], [4.79, 4.789, 21.952], [3.321, 8.285, 23.34], [3.652, 4.141, 18.726], [6.149, 4.515, 15.618], [8.568, 4.792, 23.332], [9.971, 10.096, 18.37], [5.903, 10.038, 22.232], [1.222, 2.987, 20.036], [3.345, 10.046, 19.871], [9.113, 4.527, 18.597], [2.065, 1.297, 21.755], [4.789, 8.286, 21.949], [1.953, 2.818, 15.883], [7.278, 6.544, 23.711], [6.018, 10.107, 20.082], [0.659, 6.543, 22.24], [5.907, 6.539, 22.237], [3.324, 4.786, 23.345], [6.534, 1.382, 16.093], [6.296, 4.757, 17.756], [3.224, 6.654, 19.613], [2.585, 8.239, 14.66], [4.102, 4.888, 16.028], [6.293, 6.495, 15.754], [6.03, 8.482, 18.009], [4.616, 6.496, 17.784], [8.876, 9.51, 16.787], [8.353, 7.73, 11.453], [6.358, 8.491, 14.968], [0.231, 7.462, 14.325], [2.363, 10.471, 15.885], [2.262, 7.673, 12.127], [4.056, 6.401, 13.39], [3.02, 3.835, 13.758], [6.569, 7.046, 12.842], [0.938, 0.912, 17.858], [5.114, 10.3, 16.082], [10.164, 3.092, 17.16], [7.63, 3.119, 15.907], [0.289, 1.712, 11.557], [8.649, 8.524, 14.298]]}, "structure_after_r2SCAN": {"cell_angstrom": [10.5, 10.5, 29.0], "elements": "Si O O Si O O O O O O O O O O Si O O O O Si O Si O Si O O O Si O O Si O Si Si O O O O O Si O O Si Si Si Si Si O O O O O O Si Si O O O Si Si Si Si O O O O O O Si Si O O O O Hf O O Hf Hf O O Hf O O O O O Hf Hf O O Hf Hf O O Hf O O O O O Hf O O O Hf Hf Hf O O Hf O O O Hf O O O O O O O O Hf O Hf Hf Hf Hf O O O O O O O O Hf Hf Hf Hf O O O O O O Pr O Pr Pr Pr Sr O O Sr O O O Pr O Pr O", "tags": "1001111100110100100000001010110110011001000101000001100100111100111110012212212222211111122211212111212122211212122211221122112121112212122211111111111111111111111", "positions_angstrom": [[6.094, 5.647, 9.727], [6.033, 1.217, 6.269], [3.886, 8.082, 8.585], [5.454, 5.936, 12.543], [2.314, 1.588, 12.647], [9.872, 6.196, 12.229], [10.369, 0.746, 9.441], [6.68, 4.186, 10.134], [4.447, 2.524, 7.996], [1.002, 2.716, 5.233], [5.735, 4.529, 13.287], [6.806, 10.045, 12.271], [8.086, 0.843, 7.955], [1.413, 7.923, 9.674], [3.244, 1.565, 8.526], [6.092, 9.52, 7.802], [1.015, 4.076, 12.037], [9.304, 9.105, 8.004], [6.905, 5.936, 5.998], [1.547, 9.244, 5.836], [5.449, 5.414, 8.248], [9.769, 4.477, 8.465], [0.288, 3.91, 7.365], [2.596, 6.413, 5.959], [9.097, 0.853, 12.435], [10.462, 9.365, 5.557], [8.242, 9.982, 10.226], [6.982, 0.121, 6.972], [0.01, 8.916, 11.734], [5.01, 5.834, 10.96], [2.14, 1.703, 5.847], [9.021, 3.741, 11.495], [3.33, 7.831, 13.242], [4.805, 9.402, 8.772], [7.857, 9.764, 5.903], [8.876, 3.228, 9.025], [2.376, 10.023, 11.019], [8.753, 5.523, 7.775], [1.642, 5.239, 5.361], [3.072, 0.938, 11.414], [5.622, 3.816, 6.097], [9.032, 7.354, 5.94], [8.516, 5.862, 6.211], [7.903, 0.505, 11.487], [4.952, 2.414, 6.445], [9.058, 9.816, 14.9], [9.152, 8.893, 6.369], [4.192, 6.049, 5.94], [2.104, 0.169, 5.295], [2.278, 7.878, 5.254], [9.487, 4.816, 5.35], [2.831, 1.873, 10.073], [0.131, 10.028, 14.77], [5.515, 5.344, 6.612], [2.284, 7.912, 8.337], [5.299, 9.274, 10.305], [2.138, 6.531, 7.514], [2.01, 1.713, 7.483], [9.116, 10.472, 8.881], [1.423, 8.674, 11.099], [10.275, 4.881, 11.425], [7.93, 3.266, 10.345], [3.814, 0.082, 8.363], [1.738, 9.137, 7.44], [10.447, 5.13, 9.798], [7.322, 1.829, 10.77], [7.205, 6.771, 9.812], [4.635, 0.809, 11.742], [5.278, 9.831, 11.796], [0.465, 4.179, 5.775], [3.65, 2.209, 5.498], [4.496, 8.956, 12.91], [7.211, 9.921, 23.327], [1.963, 2.91, 23.344], [7.134, 8.15, 19.255], [1.964, 9.915, 23.332], [4.407, 6.407, 23.393], [2.085, 8.222, 19.149], [5.836, 2.91, 21.853], [9.651, 2.914, 23.39], [7.211, 2.917, 23.32], [0.591, 9.915, 21.86], [9.652, 6.417, 23.384], [8.361, 6.789, 18.58], [10.019, 6.156, 15.787], [0.716, 9.972, 19.705], [3.444, 1.253, 17.669], [3.44, 3.133, 16.692], [7.29, 4.744, 19.093], [1.963, 6.417, 23.343], [4.407, 2.905, 23.388], [0.593, 2.916, 21.869], [2.003, 4.775, 19.316], [8.891, 1.365, 18.015], [9.976, 4.665, 21.575], [4.667, 9.988, 17.964], [1.999, 8.163, 21.38], [0.506, 8.172, 17.77], [6.052, 6.393, 19.693], [7.82, 0.348, 14.727], [7.248, 8.164, 21.375], [10.114, 6.233, 17.747], [9.974, 8.166, 21.569], [0.647, 6.39, 19.699], [2.002, 4.667, 21.387], [8.506, 8.165, 22.957], [3.255, 1.158, 22.966], [7.383, 1.074, 19.28], [1.078, 4.758, 17.545], [7.249, 4.673, 21.371], [1.997, 1.041, 19.192], [4.406, 9.907, 23.391], [6.607, 2.913, 19.717], [9.652, 9.915, 23.383], [8.502, 1.165, 22.954], [7.246, 1.166, 21.369], [8.481, 9.694, 19.331], [4.948, 2.547, 15.358], [9.975, 1.168, 21.57], [4.72, 1.158, 21.569], [3.284, 8.543, 17.457], [6.182, 1.023, 17.707], [4.725, 4.661, 21.578], [3.255, 8.157, 22.966], [3.609, 4.04, 18.445], [6.124, 4.434, 15.362], [8.503, 4.665, 22.958], [9.918, 9.954, 17.971], [5.837, 9.911, 21.858], [1.141, 2.858, 19.673], [3.27, 9.946, 19.517], [9.064, 4.396, 18.253], [1.999, 1.17, 21.381], [4.723, 8.159, 21.575], [1.882, 2.756, 15.574], [7.213, 6.416, 23.337], [5.959, 9.971, 19.709], [0.594, 6.416, 21.866], [5.842, 6.411, 21.863], [3.258, 4.658, 22.971], [6.476, 1.34, 15.809], [6.221, 4.567, 17.476], [3.125, 6.535, 19.299], [2.534, 8.227, 14.547], [4.031, 4.828, 15.753], [6.24, 6.368, 15.578], [6.001, 8.39, 17.603], [4.601, 6.36, 17.542], [8.74, 9.277, 16.435], [8.334, 7.82, 11.45], [6.467, 8.434, 14.972], [0.259, 7.471, 14.14], [2.372, 10.564, 15.498], [2.249, 7.641, 12.058], [4.045, 6.391, 13.308], [3.021, 3.86, 13.535], [6.539, 7.098, 12.772], [0.858, 0.814, 17.486], [5.088, 10.242, 15.751], [10.095, 2.963, 16.765], [7.625, 3.049, 15.614], [0.295, 1.823, 11.414], [8.654, 8.531, 13.94]]}, "notes_on_the_results": {"known_limit": "Where our DFT code holds a lanthanide's 4f shell in the core, it uses pslibrary's PAW files with an added f projector. That projector was set by agreement with VASP, so a repeat in VASP isn't wholly independent. "}, "run_times": ["melt and quench of 2 cells with the learned potential PET-MAD, 64 runs (163 atoms): 2,326 to 5,967 s each on 4 vCPUs (AMD EPYC, Intel Xeon).", "r²SCAN relaxation in our DFT code, 128 runs (163 atoms): 181 to 1,067 s each on 16 vCPUs (AMD EPYC, Intel Xeon).", "HSE06 single point in our DFT code, 4 runs (163 atoms): 485 to 1,467 s each on 16 vCPUs (AMD EPYC, Intel Xeon)."]}